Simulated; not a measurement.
{"formula": "K2CuGeBr5", "space_group": "Cmc2_1", "property": "Bader charges", "method": {"name": "r²SCAN+rVV10, with Bader's analysis of the density", "program": "our DFT code", "known_error": "In our tests on over 100 crystals, our DFT code's and VASP's mean charges of an element differed by 0.01 e in the median, and by about 0.3 e at most, in perchlorates, where our DFT code's match a calculation with all the electrons."}, "notes": ["Sites are numbered by element in the order of the structure's list, and are given only where an element's atoms differ by 0.05 e or more.", "A Bader charge is not an oxidation state: in a salt it's usually smaller, and in an alloy it also counts how the atoms share the space.", "Our own script averages the atoms' charges, and gives any maximum of the density on a bond between two like atoms of a non-metal or metalloid to those atoms.", "The remaining notes are on the crystal's structure and ground state.", "r²SCAN binds monovalent Cu in halides too weakly against divalent Cu and the metal, by 0.3 to 0.5 eV for each Cu atom in our tests against measurement. So it makes the real CuCl, CuBr and CuI unstable, and halides with less Cu too stable.", "r²SCAN+rVV10 puts Cu's and Ag's filled d levels too high, so such a compound's gap is typically 1 to 2 eV too narrow, and can close."], "values": {"mean_charges_e": {"K": 0.84, "Cu": 0.5, "Ge": 1.01, "Br": -0.64}, "charges_of_unlike_sites_e": {"Br1": -0.58, "Br2": -0.63, "Br3": -0.63, "Br4": -0.66, "Br5": -0.7}, "mean_basin_volumes_Å3": {"K": 20.8, "Cu": 16.7, "Ge": 18.1, "Br": 36.1}}, "structure": {"cell": {"a": 4.165, "b": 18.546, "c": 13.309}, "sites": [["K", "4a", 0, 0.1146, 0], ["K", "4a", 0, 0.1267, 0.3761], ["Cu", "4a", 0, 0.4683, 0.2441], ["Ge", "4a", 0, 0.2041, 0.68], ["Br", "4a", 0, 0.0397, 0.6568], ["Br", "4a", 0, 0.2924, 0.0367], ["Br", "4a", 0, 0.3032, 0.326], ["Br", "4a", 0, 0.3458, 0.6868], ["Br", "4a", 0, 0.5014, 0.4158]], "relaxed_in": "r²SCAN+rVV10", "starting_structure": "a calculated one from the Alexandria database"}, "ground_state": {"method": "r²SCAN+rVV10", "program": "our DFT code", "energy_above_hull_meV_per_atom": 22, "magnetic_order": "none"}, "run_times": {"this_property": ["Our DFT code, r²SCAN+rVV10 single point with Bader charges (18 atoms, 80 k-points): 35 s on 16 vCPUs (Intel Xeon)."]}}